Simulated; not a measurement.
{"formula": "Mn2PtZn", "space_group": "F-43m", "property": "plasma frequency and Fermi velocity", "method": {"name": "r²SCAN", "program": "The DFT code and BoltzTraP2 26.3.1", "known_error": "In our tests on 28 metals, its plasma frequencies missed the measured ones by 13% in the median and were mostly too high, most of all in the magnets Fe and FeSn, at 1.7 and 2.6 times the measured."}, "notes": ["BoltzTraP2 interpolated the bands from 120 irreducible k-points. The sums over the Fermi surface are at 300 K, without spin–orbit coupling. The plasma frequency is Drude's, unscreened. All electrons are taken to have one mean free path λ, which isn't calculated. Correlations that make electrons heavier are left out.", "These are the figures of the magnetic order that is given, and can change much with that order.", "The remaining notes are on the crystal's structure and ground state.", "r²SCAN can give a metal moments that are too large, or that the real one lacks, and can choose the wrong order.", "r²SCAN's large moments on Mn made several metals' volumes over 5% too large in our tests."], "values": {"plasma_frequency_eV": 5.84, "rms_fermi_velocity_1e5_m_per_s": 5.7, "resistivity_times_mean_free_path_1e-16_ohm_m2": 8.73, "spin_polarisation_of_current_percent": -8}, "structure": {"cell": {"a": 6.132}, "sites": [["Mn", "4a", 0, 0, 0], ["Mn", "4c", 0.25, 0.25, 0.25], ["Pt", "4b", 0.5, 0.5, 0.5], ["Zn", "4d", 0.75, 0.75, 0.75]], "relaxed_in": "r²SCAN", "starting_structure": "a calculated one from the Alexandria database"}, "ground_state": {"method": "r²SCAN", "program": "dft", "energy_above_hull_meV_per_atom": 44, "magnetic_order": "ferrimagnetic"}, "notes_on_the_results": {"notes": ["The mean plasma frequency is 3.95 eV for the majority spin and 4.29 eV for the minority spin, which add in squares. In these sums the two spins have 0.33 and 0.24 states per eV and atom, with root-mean-square velocities of 5.07 and 6.47 × 10⁵ m/s. With one relaxation time, the current's spin polarisation is 8%, in favour of the minority spin."]}, "run_times": {"this_property": ["r²SCAN single point with band energies, 2 runs (4 atoms, 16×16×16 k-mesh, spin-polarised): 23 s (bands at 56 k-points) and 28 s (bands at 120 k-points) on 4 vCPUs (AMD EPYC).", "r²SCAN single point with band energies (4 atoms, 16×16×16 k-mesh, bands at 320 k-points, spin-polarised): 15 s on 16 vCPUs (AMD EPYC).", "BoltzTraP2, band interpolation and Boltzmann transport, 2 runs (4 atoms, 6 bands): 15 s (56 irreducible k-points) and 17 s (120 irreducible k-points) on 4 vCPUs (AMD EPYC).", "Together these used 9.5 vCPU-minutes."]}}